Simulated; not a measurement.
{"formula": "Na3Sn2ClF6", "space_group": "R-3c", "property": "an insulator's quasiparticle gap, as photoemission measures it", "method": {"name": "a repeat of G₀W₀, starting from the crystal as relaxed in r²SCAN", "program": "VASP 6.6.1", "settings": {"start": "r²SCAN"}, "as_run": ["G₀W₀ was repeated only on a coarser k-mesh and with the smaller bases, with no estimate of the repeat's own error. The corrections for finer meshes and for the largest basis are our DFT code's in both results, and are unchecked."], "by_quantity": ["band gap, least direct gap: G₀W₀ from r²SCAN"], "the_first_calculation_in_general": "One step of many-body perturbation theory corrects a starting functional's band edges for screened exchange and correlation. Excitons, phonons and spin–orbit coupling, which usually lower absorption edges, are left out. Started from r²SCAN it averaged 0.1 eV above 24 simple solids' measured gaps, and started from HSE06 0.3, scattering by 0.2. From r²SCAN, shallow filled d levels left gaps too narrow, by 1.4 eV in CuCl and 0.5 in ZnO, probably partly because our basis is incomplete. Our DFT code calculates the quasiparticle levels. Our own scripts extrapolate them in plane waves and k-points, interpolate the corrections onto the crystal's denser bands, and for heavy atoms may estimate spin–orbit coupling from its effect in r²SCAN."}, "caution": "Some of these results are doubtful; see the notes after them.", "structure": {"cell": {"a": 5.722, "c": 42.993}, "sites": [["Na", "6b", 0, 0, 0], ["Na", "12c", 0, 0, 0.1844], ["Sn", "12c", 0, 0, 0.1081], ["Cl", "6a", 0, 0, 0.25], ["F", "36f", 0.0434, 0.418, 0.3069]], "relaxed_in": "r²SCAN", "starting_structure": "a calculated one from the Materials Cloud three-dimensional crystals database, as copied in the data set Massive Atomic Diversity"}, "values": {"band_gap_by_G₀W₀_from_r²SCAN_in_eV": 5.78, "least_direct_gap_by_G₀W₀_from_r²SCAN_in_eV": 5.98, "excess_of_the_least_direct_gap_over_the_band_gap_by_G₀W₀_from_r²SCAN_in_eV": 0.19}, "notes_on_the_results": {"notes": ["VASP repeated G₀W₀ from r²SCAN on the ground state's structure, with its own PAW files, on 4 k-points. A band edge lies off that mesh, so the two codes are taken to differ there as they do on it. VASP also repeated the runs that extrapolate the basis, up to a cutoff of 165 eV in the screening, on a coarse mesh. The corrections for finer meshes and higher cutoffs are our DFT code's.", "Band gap by G₀W₀: 5.78 eV with VASP's runs in place of those of our DFT code, against 5.77 from our DFT code alone. The least direct gap is 5.98 eV, against 5.97.", "G₀W₀ was repeated only on a coarser k-mesh and with the smaller bases, with no estimate of the repeat's own error. The corrections for finer meshes and for the largest basis are our DFT code's in both results, and are unchecked."]}, "run_times": {"this_calculation": ["VASP, G₀W₀@r²SCAN quasiparticle energies with their ground state, 2 runs (24 atoms, 4 k-points): 14 min (1,120 bands, 105 eV screening cutoff) and 18 min (1,040 bands, 100 eV screening cutoff) on 16 vCPUs.", "VASP, G₀W₀@r²SCAN quasiparticle energies with their ground state (24 atoms, 4 k-points, 2,100 bands, 165 eV screening cutoff): 31 min on 60 vCPUs (AMD EPYC).", "Together these used 39 vCPU-hours."]}}